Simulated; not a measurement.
{"formula": "YMgInCl6", "space_group": "P-31c", "property": "electric field gradients and quadrupole couplings", "method": {"name": "r²SCAN+rVV10", "program": "dft", "known_error": "In our tests on 74 crystals, 83 quadrupole couplings of various elements lay typically 10% from the measured ones, and within 25% four times in five, though small ones can be far off."}, "notes": ["The gradients are for atoms at rest. Vzz is the tensor's principal value of largest size. A coupling is the size of eQVzz/h, for the isotope's tabulated quadrupole moment Q (Stone, IAEA, INDC(NDS)-0833, 2021).", "Spin–orbit coupling is left out, which can move the gradients at and beside In. In our tests it moved some heavy elements' by next to nothing, and Bi's in Bi₂Se₃ by over half.", "The remaining notes are on the crystal's structure and ground state.", "The gap of a halide in r²SCAN+rVV10 is typically 25 to 35% too narrow, by our tests."], "structure": {"cell": {"a": 6.715, "c": 13.362}, "sites": [["Y", "2c", "1/3", "2/3", 0.25], ["Mg", "2d", "2/3", "1/3", 0.25], ["In", "2b", 0, 0, 0], ["Cl", "12i", 0.0146, 0.3818, 0.64]], "relaxed_in": "r²SCAN+rVV10", "starting_structure": "a calculated one from the Alexandria database"}, "values": {"sites": {"Y": {"Vzz_1e21_V_per_m2": 1.2, "asymmetry": 0.0}, "Mg": {"Vzz_1e21_V_per_m2": -0.109, "asymmetry": 0.0, "isotope": "25Mg", "quadrupole_coupling_size_MHz": 0.525, "highest_NQR_line_MHz": 0.157}, "In": {"Vzz_1e21_V_per_m2": -0.85, "asymmetry": 0.0, "isotope": "115In", "quadrupole_coupling_size_MHz": 15.9, "highest_NQR_line_MHz": 2.65}, "Cl": {"Vzz_1e21_V_per_m2": -4.58, "asymmetry": 0.19, "Vzz_axis": "at 86° to its shortest bond (to Mg)", "isotope": "35Cl", "quadrupole_coupling_size_MHz": 9.05, "highest_NQR_line_MHz": 4.55}}}, "ground_state": {"method": "r²SCAN+rVV10", "program": "dft", "energy_above_hull_meV_per_atom": 34, "magnetic_order": "none"}, "notes_on_the_results": {"notes": ["By Löwdin's projections, Cl's p orbital along the axis of Vzz holds 1.91 electrons, and the two across it 1.83 each on average. These counts move charge from anions to cations, so they compare only between sites with like neighbours, and to about 0.03 electron. In our tests an imbalance of under 0.2 electron followed the gradient poorly."]}, "run_times": {"this_property": ["r²SCAN+rVV10 single point with electric field gradients (18 atoms, 75 k-points): 32 s on 4 vCPUs (Intel Xeon).", "r²SCAN+rVV10 single point (18 atoms, 75 k-points): 44 s on 4 vCPUs (Intel Xeon).", "Together these used 5.1 vCPU-minutes."]}}